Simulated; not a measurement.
{"formula": "Nb4CoRu5", "space_group": "C2/m", "property": "magnetic ground state among collinear orders", "method": {"name": "r²SCAN", "program": "dft", "known_error": "On metals of V to Ni other than oxides and halides in our tests, it told rightly whether a magnet has a net moment or is an antiferromagnet in 82 of 96, made strong magnets' net moments 14% too large on average, and gave moments to 13 of 22 that have no magnetic order. Its competing phases and elements may have used any of our builds. Put on one zero, their energies agreed within 0.13 meV per atom in nine of ten, but about one magnetic run in fifty ended in another state."}, "notes": ["The moments are spins alone, and a site's is that within a sphere whose radius is about 0.4 of its atom's shortest bond.", "A label such as Ru1 counts that element's sites, in the structure's order.", "The polarisation is averaged over about 0.1 eV.", "Moments that are too large can reverse the polarisation's sign, as they do in iron.", "r²SCAN puts the magnetic metals Cr, Fe and Co too low in energy beside many of their compounds, so one that has been made can seem unstable, most of all where that element is among its competing phases.", "In our tests r²SCAN made most magnetic metals' net moments too large, a few by over half. A weak moment can be several times too large, and even a large one may not be real."], "caution": "Some of these results are doubtful; see the notes after them.", "structure": {"cell": {"a": 14.421, "b": 4.272, "c": 5.321, "beta": 112.02}, "sites": [["Nb", "4i", 0.1957, 0, 0.1266], ["Nb", "4i", 0.4189, 0, 0.6622], ["Co", "2a", 0, 0, 0], ["Ru", "2c", 0, 0, 0.5], ["Ru", "4i", 0.2017, 0, 0.6146], ["Ru", "4i", 0.3826, 0, 0.1366]], "relaxed_in": "r²SCAN", "starting_structure": "a calculated one from the Alexandria database"}, "values": {"magnetic_order": "ferromagnetic", "kind_of_order_is_decided_in_this_method": false, "net_moment_μB_per_formula_unit": 1.86, "magnetisation_T": 0.14, "site_moments_μB": {"Co": 1.7, "Ru1": 0.23, "Ru2": 0.03}, "spin_polarisation_at_fermi_level_percent": 16, "list_of_orders": [{"order": "parallel spins", "energy_meV_per_magnetic_atom": 0}, {"order": "spins opposed in half of the Co–Co pairs at 4.27 Å, half at 5.32 Å and 1/4 at 7.49 Å", "energy_meV_per_magnetic_atom": 3.9}, {"order": "spins opposed in all of the Co–Co pairs at 4.27 Å, none at 5.32 Å and half at 7.49 Å", "energy_meV_per_magnetic_atom": 4.7}, {"order": "spins opposed in none of the Co–Co pairs at 4.27 Å, none at 5.32 Å and all at 7.49 Å", "energy_meV_per_magnetic_atom": 5.4}]}, "ground_state": {"method": "r²SCAN", "program": "dft", "energy_above_hull_meV_per_atom": 22}, "notes_on_the_results": {"notes": ["By their coarse meshes of k-points, the list's energies can be several meV off.", "The magnetic order is undecided, since the lowest states are too close to rank with confidence. One of them has opposed spins and no net moment, and the values are for another.", "This is the lowest state found from eight collinear starts. The list's distances and energies, per Co, are from rougher runs with fewer k-points, on the structure relaxed from parallel spins. With the full k-points, and relaxed only where that promised a gain, the best other state of short period (spins opposed in all of the pairs at 4.27 Å, none at 5.32 Å and half at 7.49 Å) lies 4.2 meV per Co higher. An order that turns over less often, as with two layers up and two down, or unevenly, as with one spin in four, lies closer to parallel spins, at +3.3 meV per Co with the full k-points, but isn't counted as the best other state. The list leaves out further states, from +13.6 up.", "By our own fit to the orders' energies, the couplings compete. So a non-collinear order, which this search leaves out, is likely to be lower."]}}